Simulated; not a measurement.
{"formula": "HoRh", "space_group": "Pm-3m", "property": "surface energy and work function", "of": {"face": "(1 0 0)", "termination": "half a plane of Ho, with Rh at 1.69 Å beneath it as cut"}, "method": {"name": "r²SCAN on a slab", "program": "our DFT code", "known_error": "In our r²SCAN tests, work functions were 0.2 eV too low on average and up to 0.7 (37 faces of 16 crystals), and five elements' mean surface energies within 21% of measurement; compounds' are untested."}, "notes": ["The surface stress is rough: in our test on one face of a metal, it went from 0.8 to 1.9 N/m with the mesh and the thickness.", "The cut leaves half of one plane on each side, and a face that ends in a whole plane can have very different values.", "The cut breaks 35.0 Ho–Rh (2.93 Å), 26.2 Ho–Ho (3.38 Å) and 8.7 Rh–Rh (3.38 Å) bonds per nm², for the two new faces together.", "The slab is bare and stoichiometric. A learned potential (PET-OMat) chose its cut and starting positions, from which r²SCAN relaxed it. A reconstruction may have been missed, and no other thickness was tried.", "The remaining notes are on the crystal's structure and ground state.", "Ho is calculated as trivalent, with its 4f electrons held in the core, so their moment and levels are left out. Its PAW file is pslibrary's, regenerated with an added f projector that was set by agreement with VASP."], "structure": {"cell": {"a": 3.381}, "sites": [["Ho", "1a", 0, 0, 0], ["Rh", "1b", 0.5, 0.5, 0.5]], "relaxed_in": "r²SCAN", "starting_structure": "a measured one from the Crystallography Open Database", "slab": {"atoms": 20, "thickness_A": 16.9, "surface_cell": {"a": 4.78, "b": 4.78, "gamma": 90.0}}}, "values": {"surface_energy_J_per_m2": 1.83, "work_function_eV": 2.33, "tensile_surface_stress_averaged_over_directions_N_per_m": 3.6, "outer_atoms_move_out_from_slab_middle_A": {"Ho": -0.25}}, "ground_state": {"method": "r²SCAN", "program": "our DFT code", "energy_above_hull_meV_per_atom": 0, "magnetic_order_without_4f_moments": "none"}, "notes_on_the_results": {"notes": ["Another cut of this face gives 2.07 J/m², as the mean of its two sides.", "Another cut of this face gives 1.75 J/m²."]}, "run_times": {"this_property": ["The learned potential PET-OMat, first guess at the structure, which DFT may not use (2 atoms): 9 s on 4 vCPUs (AMD EPYC).", "The learned potential PET-OMat, screening and relaxations of candidate slabs, 3 runs (at most 112 atoms): from 13 s (1 face) to 42 s (7 faces) on 16 vCPUs, summing to 73 s.", "Our DFT code, r²SCAN relaxation in a fixed cell, 6 runs (cell with vacuum): from 14 s (20 atoms, 64 k-points, 4 steps) to 63 s (32 atoms, 40 k-points, 6 steps) on 16 vCPUs (AMD EPYC), summing to 2.4 min.", "Our DFT code, r²SCAN single point, 5 runs (cell with vacuum): from 19 s (14 atoms, 192 k-points) to 61 s (32 atoms, 84 k-points) on 16 vCPUs (AMD EPYC), summing to 2.4 min.", "Our DFT code, r²SCAN single point, 6 runs: from 10 s (2 atoms, 5,120 k-points) to 1.7 min (4 atoms, 2,856 k-points) on 4 vCPUs (AMD EPYC), summing to 3.4 min.", "Together these used 1.8 vCPU-hours.", "These runs were for 6 cuts of its faces together."]}}